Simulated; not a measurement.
{"formula": "La3Pd2Au3", "space_group": "Cmcm", "property": "orbital make-up of the electronic states", "method": {"name": "r²SCAN, with Löwdin's projections of the states", "program": "our DFT code", "known_error": "In our tests on 61 crystals, our DFT code and VASP agreed within 0.05 eV on a centre and 1 point on a share nine times in ten, but another choice of orbitals often changes a share by 10 to 60% of itself, and typically moves a centre by 0.1 eV, or by 0.3 for an early metal's d and 0.7 for a metal's p."}, "notes": ["Our DFT code projects the states on free atoms' orbitals, made orthogonal by Löwdin's method, and our own script averages over energy, so counts and shares are approximate.", "A shell's centre is the mean energy of the middle 80% of its filled states, over all its element's atoms, and its marks are the means around their 10% and 90% points. Its count includes its share of the bonds, so a formally empty shell has one too.", "Energies are from the Fermi level, and states are counted down to −12 eV, or −17 for La 5d. A shell may have gaps between its marks, so its centre is a mean and needn't be a level. Weight in a distant band can pull a mark far out, and the centre too.", "Densities of states are of both spins, and are converged to about 5%, except beside narrow peaks and in dips. Those at the Fermi level are averaged over about 0.1 eV, so beside a steep edge they take in its tail.", "The rest of the states lies in shells that aren't named, such as most elements' outer s, or in no orbital, as between the atoms. Most metals' empty p shells aren't projected on, so their neighbours' counts and shares take in part of that weight.", "The d shell of La is wide enough to take in part of the neighbours' states, so its weight in the filled states and at the Fermi level can be too high.", "The f shell of La is empty in the free atom, so its count is mixed in from other states, and its weight in the filled states and at the Fermi level depends much on the projection.", "These states are calculated without spin–orbit coupling, which would split Au 5d."], "structure": {"cell": {"a": 4.217, "b": 10.676, "c": 17.114}, "sites": [["La", "4c", 0, 0.1601, 0.25], ["La", "8f", 0, 0.4241, 0.101], ["Pd", "8f", 0, 0.2813, 0.6209], ["Au", "4c", 0, 0.8799, 0.25], ["Au", "8f", 0, 0.1283, 0.0333]], "relaxed_in": "r²SCAN", "starting_structure": "a calculated one from the Open Quantum Materials Database"}, "values": {"filled_shells": {"La 5d": {"electrons_per_atom": 2.1, "centre_eV": -2.56, "lower_mark_eV": -5.5, "upper_mark_eV": -0.3}, "La 4f": {"electrons_per_atom": 0.2, "centre_eV": -2.52, "lower_mark_eV": -5.2, "upper_mark_eV": -0.3}, "Pd 4d": {"electrons_per_atom": 9.3, "centre_eV": -3.08, "lower_mark_eV": -5.0, "upper_mark_eV": -2.2}, "Au 5d": {"electrons_per_atom": 9.6, "centre_eV": -4.87, "lower_mark_eV": -5.5, "upper_mark_eV": -3.3}}, "states_at_the_fermi_level_per_eV_per_atom": 0.51, "mean_states_per_eV_per_atom_in_ranges_from_the_fermi_level": {"−1.5 to 0 eV": 0.43, "−0.3 to 0 eV": 0.45, "0 to 0.3 eV": 0.58, "0 to 1.5 eV": 0.86}, "shares_at_the_fermi_level_percent": {"La 5d": 56, "La 4f": 6, "Pd 4d": 5, "Au 5d": 4, "the rest": 29}, "states_at_the_fermi_level_per_eV_per_atom_of_its_element": {"La 5d": 0.76, "La 4f": 0.084, "Pd 4d": 0.1, "Au 5d": 0.051}}, "ground_state": {"method": "r²SCAN", "program": "our DFT code", "energy_above_hull_meV_per_atom": 0, "magnetic_order": "none"}, "notes_on_the_results": {"notes": ["Within 1.5 eV of the Fermi level the density of states, per eV and atom and averaged over about 0.1 eV, is highest (1.31) at +1.15 eV. Within 1.5 eV of the Fermi level it is lowest (0.38) at −0.70 eV."]}, "run_times": {"this_property": ["Our DFT code, r²SCAN single point with density of states (16 atoms, 243 k-points, 1,156-point k-mesh for the density of states): 1.8 min on 16 vCPUs (AMD EPYC)."]}}